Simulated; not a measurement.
{"formula": "Y6Ag5", "space_group": "Immm", "property": "Bader charges", "method": {"name": "r²SCAN, with Bader's analysis of the density", "program": "our DFT code", "known_error": "In our tests on over 100 crystals, our DFT code's and VASP's mean charges of an element differed by 0.01 e in the median, and by about 0.3 e at most, in perchlorates, where our DFT code's match a calculation with all the electrons."}, "notes": ["Sites are numbered by element in the order of the structure's list, and are given only where an element's atoms differ by 0.05 e or more.", "A Bader charge is not an oxidation state: in a salt it's usually smaller, and in an alloy it also counts how the atoms share the space.", "Our own script averages the atoms' charges, and gives any maximum of the density on a bond between two like atoms of a non-metal or metalloid to those atoms.", "Electrons between the atoms, as in an electride, count as an atom's unless the density has a maximum there."], "structure": {"cell": {"a": 5.078, "b": 7.245, "c": 15.199}, "sites": [["Y", "4g", 0, 0.2519, 0], ["Y", "8l", 0, 0.2481, 0.3366], ["Ag", "2b", 0, 0.5, 0.5], ["Ag", "4i", 0, 0, 0.1702], ["Ag", "4j", 0.5, 0, 0.3281]], "relaxed_in": "r²SCAN", "starting_structure": "a calculated one from the Alexandria database"}, "values": {"mean_charges_e": {"Y": 1.51, "Ag": -1.81}, "charges_of_unlike_sites_e": {"Y1": 1.44, "Y2": 1.54, "Ag1": -2.03, "Ag2": -1.57, "Ag3": -1.93}, "mean_basin_volumes_Å3": {"Y": 19.0, "Ag": 33.1}}, "ground_state": {"method": "r²SCAN", "program": "our DFT code", "energy_above_hull_meV_per_atom": 70, "magnetic_order": "none"}, "run_times": {"this_property": ["Our DFT code, r²SCAN single point with Bader charges (11 atoms, 320 k-points): 65 s on 4 vCPUs (Intel Xeon)."]}}